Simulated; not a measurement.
{"formula": "Ca2Ge", "space_group": "Pnma", "property": "relaxed structure and ground state", "method": {"name": "BLYP", "program": "dft", "in_general": "The crystal is relaxed with density functional theory in a plane-wave PAW code, using BLYP, a GGA functional, with spin. DFT starts from a learned potential's guess (PET-MAD or PET-OMat) where that lies near the starting structure, and from the starting structure too where the guess goes far. A few collinear magnetic orders are tried wherever a moment survives, and the relaxation keeps the starting symmetry unless such an order lowers it. All this is at 0 K, for perfectly ordered crystals, without zero-point energy, spin–orbit coupling, a Hubbard U or long-range dispersion forces.", "caveats": ["This is the usual orthorhombic Ca₂Ge. A hexagonal structure has also been reported, whose bonds are implausible."]}, "structure": {"cell": {"a": 7.817, "b": 4.88, "c": 9.142}, "sites": [["Ca", "4c", 0.0191, 0.25, 0.1719], ["Ca", "4c", 0.1489, 0.25, 0.5754], ["Ge", "4c", 0.2529, 0.25, 0.896]], "relaxed_in": "BLYP", "starting_structure": "a calculated one from the Materials Project", "before_relaxation": {"space_group": "Pnma", "cell": {"a": 7.649, "b": 4.851, "c": 9.014}, "sites": [["Ca", "4c", 0.0182, 0.25, 0.1783], ["Ca", "4c", 0.1544, 0.25, 0.5762], ["Ge", "4c", 0.2535, 0.25, 0.8978]]}}, "values": {"volume_Å3_per_atom": 29.06, "density_g_per_cm3": 2.91, "formation_energy_eV_per_atom": -0.685, "band_gap_eV": 0.53, "least_direct_gap_eV": 0.53, "magnetic_order": "none"}, "notes_on_the_results": {"notes": ["Relaxed Ca₂Ge: space group Pnma, 12 atoms in the primitive cell, 29.06 Å³ per atom, 2.91 g/cm³", "Neighbours: Ca1 has 5 Ge (1 at 3.12, 2 at 3.30 and 2 at 3.65 Å) and 6 Ca (2 at 3.61, 3 at 3.67 and 1 at 3.83 Å). Ca2 has 4 Ge (3 at 3.04 and 1 at 3.11 Å) and 8 Ca at 3.61 to 3.83 Å. Ge has 9 Ca at 3.04 to 3.65 Å.", "Formation energy: −0.685 eV per atom, from fcc Ca (space group Fm-3m) and Ge (space group Fd-3m).", "Magnetism: no moments survive from a start with parallel spins.", "Band gap (BLYP): 0.53 eV, direct, at Γ."]}, "run_times": {"this_calculation": ["BLYP single point, 2 runs (12 atoms): 15 s (45 k-points, spin-polarised) and 16 s (108 k-points) on 4 vCPUs (Intel Xeon).", "BLYP relaxation (12 atoms, 60 k-points, 5 steps): 16 s on 4 vCPUs (Intel Xeon).", "BLYP single point with band energies (12 atoms, 72 k-points, bands at 87 k-points): 8 s on 16 vCPUs (AMD EPYC).", "BLYP single point with band energies (12 atoms, 72 k-points, bands at 4 k-points): 14 s on 4 vCPUs (Intel Xeon).", "Together these used 6.2 vCPU-minutes."]}}